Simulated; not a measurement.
{"series": "Pt on Ti's site in different crystals", "what_changes": "the host, in order of its band gap", "about": "These values are gathered from the members' own records, and the series may have further members that aren't given here. A pair of members is compared in the methods that have both. The methods disagree on it if two put it in opposite orders, each by more than any stated margin, and it's otherwise too close to tell if one is within that margin. Signs are counted likewise. A percentage is null where the mean size is within the margin. Agreement between methods doesn't show that they're right.", "quantities": [{"quantity": "the donor level, at which it stops being positive, in eV below the conduction-band bottom", "methods_and_checks": ["Each member is one guest atom in a supercell at one k-point, corrected for the cell's size, and usually by a larger cell in r²SCAN, which in narrow gaps has four. With VASP its structures were searched for in PBEsol and relaxed in r²SCAN, with rVV10 where that is named. The hybrids HSE06 and DD-RSH-CAM, in our DFT code, start mainly from those and from each other's, and r²SCAN's levels are set against HSE06's band edges, so the three aren't independent. Spin–orbit coupling is left out. Where an element has several sites, members may be on different ones. A value that isn't settled is left out, and the members' own records have further doubts. On 104 measured levels r²SCAN was 14% of the gap off on average, which passed our mark. It missed on 3d metals on a site and in Ge. On 105 measured levels HSE06 was 13% of the gap off on average, which passed our mark. It missed on 3d metals on a site, on interstitials and in Ge. On 98 measured levels DD-RSH-CAM was 16% of the gap off on average, which passed our mark. It missed on 3d metals on a site, on interstitials, in Ge, on single acceptors, on interstitial hydrogen and on 3d metals. The tests of the method as it's run here weren't blind: the calculation, and our rules for which values count, were refined after results on those cases had been seen, though nothing was fitted to them. In earlier blind tests against measurement, all three passed our mark on hydrogen and missed it on single donors, and r²SCAN passed it on 3d metals and missed it on single acceptors. A level in the gap is never negative, so the tally of signs says nothing here."], "members": [{"member": "PbTiO3 (P4mm)", "note": "It rests on a trapped carrier's orbital in r²SCAN.", "r²SCAN": 2.62, "HSE06": 2.91, "DD-RSH-CAM": 3.21}, {"member": "TiO2 (P4_2/mnm)", "r²SCAN": 2.59, "HSE06": 2.74, "DD-RSH-CAM": 3.07}, {"member": "BaTiO3 (P4mm)", "note": "The host is probably unstable at 0 K. It has no larger supercell.", "r²SCAN": 2.41, "HSE06": 2.7, "DD-RSH-CAM": 3.28}, {"member": "SrTiO3 (Pm-3m)", "note": "It isn't settled in HSE06 and DD-RSH-CAM. The host is probably unstable at 0 K. It has no larger supercell.", "r²SCAN": 2.42}, {"member": "TiO2 (I4_1/amd)", "note": "It is (+2/0) in DD-RSH-CAM. It has no larger supercell.", "r²SCAN": 2.33, "HSE06": 2.55, "DD-RSH-CAM": 3.05}, {"member": "BaTiO3 (R3m)", "r²SCAN": 2.96, "HSE06": 3.36, "DD-RSH-CAM": 3.99}, {"member": "Pb2ZrTiO6 (R3m)", "note": "It rests on a trapped carrier's orbital in r²SCAN. It isn't settled in HSE06 and DD-RSH-CAM.", "r²SCAN": 3.2}], "agreement": {"margin": 0.05, "all methods": {"on_each_member's_sign": {"agree": 5, "disagree": 0}, "on_each_pair's_order": {"agree": 6, "disagree": 2, "too_close_to_tell": 2}}, "HSE06 against r²SCAN": {"on_each_member's_sign": {"agree": 5, "disagree": 0}, "on_each_pair's_order": {"agree": 8, "disagree": 0, "too_close_to_tell": 2}, "mean_difference": 0.27, "mean_absolute_difference_as_percent_of_the_mean_size": 10.5, "mean_absolute_difference_in_changes_between_members_as_percent_of_their_mean_size": 38.8}, "DD-RSH-CAM against r²SCAN": {"on_each_member's_sign": {"agree": 5, "disagree": 0}, "on_each_pair's_order": {"agree": 6, "disagree": 2, "too_close_to_tell": 2}, "mean_difference": 0.738, "mean_absolute_difference_as_percent_of_the_mean_size": 28.6, "mean_absolute_difference_in_changes_between_members_as_percent_of_their_mean_size": 93.9}}}, {"quantity": "the acceptor level, at which it turns negative, in eV above the valence-band top", "methods_and_checks": ["Each member is one guest atom in a supercell at one k-point, corrected for the cell's size, and usually by a larger cell in r²SCAN, which in narrow gaps has four. With VASP its structures were searched for in PBEsol and relaxed in r²SCAN, with rVV10 where that is named. The hybrids HSE06 and DD-RSH-CAM, in our DFT code, start mainly from those and from each other's, and r²SCAN's levels are set against HSE06's band edges, so the three aren't independent. Spin–orbit coupling is left out. Where an element has several sites, members may be on different ones. A value that isn't settled is left out, and the members' own records have further doubts. On 104 measured levels r²SCAN was 14% of the gap off on average, which passed our mark. It missed on 3d metals on a site and in Ge. On 105 measured levels HSE06 was 13% of the gap off on average, which passed our mark. It missed on 3d metals on a site, on interstitials and in Ge. On 98 measured levels DD-RSH-CAM was 16% of the gap off on average, which passed our mark. It missed on 3d metals on a site, on interstitials, in Ge, on single acceptors, on interstitial hydrogen and on 3d metals. The tests of the method as it's run here weren't blind: the calculation, and our rules for which values count, were refined after results on those cases had been seen, though nothing was fitted to them. In earlier blind tests against measurement, all three passed our mark on hydrogen and missed it on single donors, and r²SCAN passed it on 3d metals and missed it on single acceptors. A level in the gap is never negative, so the tally of signs says nothing here."], "members": [{"member": "PbTiO3 (P4mm)", "note": "It is (0/−2) in each method.", "r²SCAN": 1.71, "HSE06": 1.66, "DD-RSH-CAM": 1.73}, {"member": "TiO2 (P4_2/mnm)", "r²SCAN": 2.71, "HSE06": 2.92, "DD-RSH-CAM": 3.14}, {"member": "BaTiO3 (P4mm)", "note": "It is (0/−2) in HSE06. The host is probably unstable at 0 K. It has no larger supercell.", "r²SCAN": 2.55, "HSE06": 2.46, "DD-RSH-CAM": 2.74}, {"member": "SrTiO3 (Pm-3m)", "note": "None is counted, though there may be one, in r²SCAN. It isn't settled in HSE06 and DD-RSH-CAM. The host is probably unstable at 0 K. It has no larger supercell."}, {"member": "TiO2 (I4_1/amd)", "note": "It is (0/−2) in r²SCAN and HSE06. It has no larger supercell.", "r²SCAN": 3.27, "HSE06": 3.34, "DD-RSH-CAM": 3.83}, {"member": "BaTiO3 (R3m)", "r²SCAN": 2.98, "HSE06": 2.95, "DD-RSH-CAM": 3.26}, {"member": "Pb2ZrTiO6 (R3m)", "note": "It is (0/−2) in r²SCAN. It isn't settled in HSE06 and DD-RSH-CAM.", "r²SCAN": 2.74}], "agreement": {"margin": 0.05, "all methods": {"on_each_member's_sign": {"agree": 5, "disagree": 0}, "on_each_pair's_order": {"agree": 9, "disagree": 0, "too_close_to_tell": 1}}, "HSE06 against r²SCAN": {"on_each_member's_sign": {"agree": 5, "disagree": 0}, "on_each_pair's_order": {"agree": 9, "disagree": 0, "too_close_to_tell": 1}, "mean_difference": 0.022, "mean_absolute_difference_as_percent_of_the_mean_size": 3.4, "mean_absolute_difference_in_changes_between_members_as_percent_of_their_mean_size": 20.3}, "DD-RSH-CAM against r²SCAN": {"on_each_member's_sign": {"agree": 5, "disagree": 0}, "on_each_pair's_order": {"agree": 10, "disagree": 0}, "mean_difference": 0.296, "mean_absolute_difference_as_percent_of_the_mean_size": 11.2, "mean_absolute_difference_in_changes_between_members_as_percent_of_their_mean_size": 37.2}}}, {"quantity": "formation energy from the elements at 0 K, with the Fermi level in mid-gap, in eV", "methods_and_checks": ["The guest comes from its element at 0 K, and any atom that it replaces returns to its own, so no compound limits their chemical potentials. The Fermi level is in the middle of HSE06's gap, and each method has its own lowest charge there. The elements have r²SCAN's structures and magnetic orders in each method, but for weak moments and moves worth under 0.05 eV, and any change that r²SCAN found in a larger supercell is added in each. Unless it's noted otherwise, the r²SCAN and rev-vdW-DF2 values are VASP's, shifted by our DFT code's difference from it on single points in r²SCAN. The HSE06 value comes from the same code and supercells as its levels, with no dispersion forces. The rev-vdW-DF2 value comes from single points in VASP on r²SCAN's structures and spins, at each charge within 0.5 eV of the lowest in r²SCAN. HSE06's and rev-vdW-DF2's formation energies haven't been checked against measurements."], "members": [{"member": "PbTiO3 (P4mm)", "note": "HSE06's value rests on elemental Pt and Ti, and a hybrid is poorly suited to a metal with partly filled d bands.", "r²SCAN": 9.18, "HSE06": 9.24, "rev-vdW-DF2": 8.83}, {"member": "TiO2 (P4_2/mnm)", "note": "HSE06's value rests on elemental Pt and Ti, and a hybrid is poorly suited to a metal with partly filled d bands.", "r²SCAN": 8.16, "HSE06": 8.1, "rev-vdW-DF2": 7.88}, {"member": "BaTiO3 (P4mm)", "note": "The host is probably unstable at 0 K. It has no larger supercell.", "r²SCAN": 8.47, "rev-vdW-DF2": 8.19}, {"member": "SrTiO3 (Pm-3m)", "note": "The host is probably unstable at 0 K. It has no larger supercell.", "r²SCAN": 8.55, "rev-vdW-DF2": 8.27}, {"member": "TiO2 (I4_1/amd)", "note": "HSE06's value rests on elemental Pt and Ti, and a hybrid is poorly suited to a metal with partly filled d bands. It has no larger supercell.", "r²SCAN": 9.25, "HSE06": 9.19, "rev-vdW-DF2": 8.95}, {"member": "BaTiO3 (R3m)", "note": "HSE06's value rests on elemental Pt and Ti, and a hybrid is poorly suited to a metal with partly filled d bands.", "r²SCAN": 8.44, "HSE06": 8.51, "rev-vdW-DF2": 8.15}, {"member": "Pb2ZrTiO6 (R3m)", "r²SCAN": 8.39, "rev-vdW-DF2": 8.05}], "agreement": {"margin": 0.1, "all methods": {"on_each_member's_sign": {"agree": 7, "disagree": 0}, "on_each_pair's_order": {"agree": 16, "disagree": 0, "too_close_to_tell": 5}}, "rev-vdW-DF2 against r²SCAN": {"on_each_member's_sign": {"agree": 7, "disagree": 0}, "on_each_pair's_order": {"agree": 16, "disagree": 0, "too_close_to_tell": 5}, "mean_difference": -0.303, "mean_absolute_difference_as_percent_of_the_mean_size": 3.5, "mean_absolute_difference_in_changes_between_members_as_percent_of_their_mean_size": 7.1}, "HSE06 against r²SCAN": {"on_each_member's_sign": {"agree": 4, "disagree": 0}, "on_each_pair's_order": {"agree": 5, "disagree": 0, "too_close_to_tell": 1}, "mean_difference": 0.0025, "mean_absolute_difference_as_percent_of_the_mean_size": 0.7, "mean_absolute_difference_in_changes_between_members_as_percent_of_their_mean_size": 12.7}}}]}